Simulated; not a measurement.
{"formula": "SrCa(CO3)2", "space_group": "C2/c", "property": "elastic stiffness", "method": {"name": "r²SCAN, from the stresses under strains of about 1% with the atoms relaxed, at 0 K", "program": "dft", "known_error": "In our tests of r²SCAN on semiconductors and insulators without moments, the bulk modulus was typically 6% from the measured one (167 crystals), and the shear modulus 4%, mostly too high (57)."}, "notes": ["The constants are the independent ones, in Voigt's notation, with x along a and y in the plane of a and b.", "The first three moduli are a polycrystal's, as Hill's means of Reuss's and Voigt's bounds, and they give the sound speeds and the Debye temperature. The hydrostatic bulk modulus is a single crystal's, in the limit of zero pressure. The minimum conductivity is Cahill's estimate of what vibrations alone would carry in the same solid fully disordered, at high temperature, and isn't the crystal's.", "An elastically stable crystal can still have unstable vibrations.", "The remaining notes are on the crystal's structure and ground state.", "The gap in r²SCAN is typically 20 to 30% too narrow, by our tests."], "caution": "The crystal's structure or ground state is in some doubt; see the notes after the results.", "structure": {"cell": {"a": 8.315, "b": 9.761, "c": 6.556, "beta": 109.87}, "sites": [["Sr", "4e", 0, 0.1485, 0.25], ["Ca", "4e", 0, 0.5958, 0.25], ["C", "8f", 0.2478, 0.1191, 0.7192], ["O", "8f", 0.1062, 0.3807, 0.1269], ["O", "8f", 0.1638, 0.2308, 0.6614], ["O", "8f", 0.1934, 0.0073, 0.6145]], "relaxed_in": "r²SCAN", "starting_structure": "a calculated one from the Alexandria database"}, "values": {"bulk_modulus_GPa": 72.5, "shear_modulus_GPa": 28.8, "young_modulus_GPa": 76.3, "poisson_ratio": 0.32, "elastically_stable": true, "elastic_constants_GPa": {"C11": 88.1, "C12": 65.6, "C13": 63.0, "C22": 122, "C23": 29.4, "C33": 136, "C44": 24.2, "C55": 34.7, "C66": 43.3, "C15": 7.5, "C25": -5.9, "C35": 23.0, "C46": 5.8}, "density_g_per_cm3": 3.29, "hydrostatic_bulk_modulus_GPa": 71.5, "bulk_modulus_bounds_GPa": [71.5, 73.5], "shear_modulus_bounds_GPa": [24.7, 32.9], "universal_anisotropy_index": 1.7, "bulk_over_shear_modulus": 2.52, "young_moduli_along_x_y_z_GPa": [35.3, 67.2, 79.5], "linear_compressibilities_along_x_y_z_per_TPa": [5.32, 4.07, 4.62], "longitudinal_sound_speed_km_per_s": 5.81, "transverse_sound_speed_km_per_s": 2.96, "mean_sound_speed_km_per_s": 3.32, "debye_temperature_K": 425, "minimum_lattice_thermal_conductivity_W_per_m_K": 1.2}, "ground_state": {"method": "r²SCAN", "program": "dft", "energy_above_hull_meV_per_atom": 15, "magnetic_order": "none"}, "notes_on_the_results": {"notes": ["The remaining notes are on the crystal's structure and ground state.", "Another structure of this formula, one from the Materials Project in space group Pmc2_1, lies 13 meV per atom below the crystal."]}, "run_times": {"this_property": ["r²SCAN relaxation in a fixed cell for the elastic constants, 9 runs (20 atoms, 84 k-points): from 9 s (5 steps) to 22 s (6 steps) on 16 vCPUs (AMD EPYC), summing to 2.4 min."]}}